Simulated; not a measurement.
{"series": "Hyperfine couplings: oxygen vacancies in amorphous In–Ga oxide (In:Ga = 1:1)", "what_changes": "the site", "about": "These values are gathered from the members' own records, and the series may have further members that aren't given here. A pair of members is compared in the methods that have both. The methods disagree on it if two put it in opposite orders, each by more than any stated margin, and it's otherwise too close to tell if one is within that margin. Signs are counted likewise. A percentage is null where the mean size is within the margin. Agreement between methods doesn't show that they're right.", "quantities": [{"quantity": "the standard deviation of the whole ESR pattern at charge +1, in mT", "methods_and_checks": ["Plane-wave PAW DFT in VASP 6.6.1, with the potentials In_d, Ga_d_GW, Zn, O and H, at 450 eV, in a periodic amorphous cell of about 72 metal atoms, made self-consistent at the one k-point (¼, ¼, ¼). Each run begins with a rough one in PBEsol, which in a charged cell gives a BRMIX warning, as it starts from neutral atoms. Every run is a single point at a structure that r²SCAN relaxed in our DFT code, in a cell that a learned potential had quenched. A defect's structure is a minimum from a search about one site. It needn't be the lowest there, nor its charge the stable one. The cell has one defect for about 100 O, and a uniform background cancels any charge. Its O are matched to the perfect film's by the least movement, which also names any vacant site, and a distance from the defect is from the nearest of that site and its H. r²SCAN and LAK are meta-GGAs, and HSE06 is a screened hybrid. A hyperfine coupling, as ESR or ENDOR sees it, is between the cell's one unpaired electron and a nucleus, with the atoms at rest, scalar relativity and no spin–orbit coupling. It has an isotropic (Fermi contact) part and a dipolar one, and its principal values include both. The core's polarisation is included for O, and left out for the metals. The nuclear g-factors are 5.586 for ¹H, −0.758 for ¹⁷O, 1.231 for ¹¹⁵In, 1.344 for ⁶⁹Ga and 0.350 for ⁶⁷Zn, from PySCF's table. An atom's spin is that within its own sphere, so the atoms' spins add up to less than one, and H's small sphere holds only about 37% of a neutral H atom's. The spread is the share of the atoms over which the spin lies, by the participation ratio of their spins' sizes. The pattern's standard deviation is that in field of all the ESR lines together, resolved splittings included, from the couplings of all the cell's In, Ga and H, taken as those isotopes, over all directions, at a g of 2 and in a much greater field. It isn't one line's width, and where one nucleus gives most of it, ESR may see separate lines. In, Ga and Zn count as bonded to O within 2.65, 2.35 and 2.5 Å, and to H within 2.45, 2.2 and 2.25, and H to O within 1.3. Such a form is almost never the stable one, and many sites have none. Of about 2,100, 99% lay over the mean of the two neighbouring charges in HSE06, and a neutral H atom by 1.7 to 3.2 eV. In eight small radicals in r²SCAN, each element's largest principal values were on average within 3% of those of PySCF with all electrons. In another, whose spin lies in a p orbital of O, r²SCAN's isotropic part there was 50% too large, and HSE06's 4%. At a Zn with spin in its d shell, the core's term that is left out can exceed the isotropic coupling. In six defects' cells in r²SCAN, four k-points moved the largest isotropic coupling by at most 3%, though in three the gap closed, so a larger cell, which wasn't tried, might not hold the electron so. LAK's and HSE06's values are at r²SCAN's structure, and would differ at their own. No second code has repeated a film. Against the largest principal values at ten nuclei, of interstitial Zn in ZnSe, H in CaF₂, muonium in MgO and the radicals ZnH, GaO and InO, HSE06's median miss was 5%, with eight within 30%, which passes our bars of 15% and three quarters. r²SCAN's was 5%, and LAK's 6%. But the only Ga and In among them, in GaO and InO, were 46 and 68% too small in HSE06, 30 and 44% in r²SCAN, and 10 and 12% in LAK. We found no measured coupling of a vacancy, or in a film."], "members": [{"member": "cell 1, site 124", "note": "Its form lies over another that a wider search found at its site.", "r²SCAN": 749.6, "LAK": 774.8, "HSE06": 787.4}, {"member": "cell 1, site 124, from a later search", "r²SCAN": 784.3, "LAK": 806.5, "HSE06": 819.3}, {"member": "cell 1, site 163", "note": "Its form is shallow in r²SCAN, and may ionise in a larger cell.", "r²SCAN": 95.8, "LAK": 99.6, "HSE06": 97.6}, {"member": "cell 1, site 78", "r²SCAN": 410.1, "LAK": 402.1, "HSE06": 429.5}, {"member": "cell 2, site 133", "note": "Its form is shallow in r²SCAN, and may ionise in a larger cell.", "r²SCAN": 59.8, "LAK": 58.8, "HSE06": 59.9}, {"member": "cell 2, site 170", "note": "Its form lies over another that a wider search found at its site.", "r²SCAN": 168.9, "LAK": 162.4, "HSE06": 179.4}, {"member": "cell 2, site 170, from a later search", "r²SCAN": 145.0, "LAK": 138.4, "HSE06": 152.8}, {"member": "cell 3, site 111", "note": "Its form lies over another that a wider search found at its site.", "r²SCAN": 48.5, "LAK": 48.1, "HSE06": 48.1}, {"member": "cell 3, site 111, from a later search", "r²SCAN": 107.3, "LAK": 98.5, "HSE06": 112.5}, {"member": "cell 3, site 133", "r²SCAN": 375.8, "LAK": 365.1, "HSE06": 397.0}, {"member": "cell 4, site 108", "note": "Its form lies over another that a wider search found at its site.", "r²SCAN": 60.6, "LAK": 61.5, "HSE06": 63.0}, {"member": "cell 4, site 108, from a later search", "r²SCAN": 59.1, "LAK": 59.8, "HSE06": 61.3}, {"member": "cell 4, site 131", "r²SCAN": 116.8, "LAK": 101.5, "HSE06": 121.9}, {"member": "cell 4, site 163", "r²SCAN": 251.4, "LAK": 242.3, "HSE06": 260.0}, {"member": "cell 4, site 91", "note": "Its form lies over another that a wider search found at its site.", "r²SCAN": 234.5, "LAK": 232.0, "HSE06": 245.4}, {"member": "cell 4, site 91, from a later search", "r²SCAN": 235.3, "LAK": 227.2, "HSE06": 246.3}, {"member": "cell 5, site 125", "r²SCAN": 239.1, "LAK": 241.0, "HSE06": 252.1}, {"member": "cell 5, site 99", "note": "Its form is shallow in r²SCAN, and may ionise in a larger cell. Its form lies over another that a wider search found at its site.", "r²SCAN": 142.4, "LAK": 148.5, "HSE06": 149.1}, {"member": "cell 5, site 99, from a later search", "note": "Its form is shallow in r²SCAN, and may ionise in a larger cell.", "r²SCAN": 125.1, "LAK": 130.9, "HSE06": 131.0}, {"member": "cell 6, site 109", "r²SCAN": 67.7, "LAK": 68.1, "HSE06": 69.1}, {"member": "cell 6, site 79", "r²SCAN": 323.6, "LAK": 328.1, "HSE06": 340.0}, {"member": "cell 7, site 116", "note": "Its form is shallow in r²SCAN, and may ionise in a larger cell. Its form lies over another that a wider search found at its site. Its form relaxes to another structure in HSE06.", "r²SCAN": 71.0, "LAK": 71.2, "HSE06": 70.5}, {"member": "cell 7, site 116, from a later search", "note": "Its form is shallow in r²SCAN, and may ionise in a larger cell.", "r²SCAN": 81.2, "LAK": 81.9, "HSE06": 81.5}, {"member": "cell 7, site 74", "r²SCAN": 98.2, "LAK": 99.4, "HSE06": 99.4}, {"member": "cell 7, site 87", "note": "Its form lies over another that a wider search found at its site.", "r²SCAN": 210.2, "LAK": 206.1, "HSE06": 223.2}, {"member": "cell 7, site 87, from a later search", "r²SCAN": 214.0, "LAK": 209.2, "HSE06": 226.8}, {"member": "cell 8, site 73", "note": "Its form is shallow in r²SCAN, and may ionise in a larger cell.", "r²SCAN": 480.0, "LAK": 490.2, "HSE06": 522.0}], "agreement": {"margin": 1.0, "all methods": {"on_each_member's_sign": {"agree": 27, "disagree": 0}, "on_each_pair's_order": {"agree": 344, "disagree": 2, "too_close_to_tell": 5}}, "LAK against r²SCAN": {"on_each_member's_sign": {"agree": 27, "disagree": 0}, "on_each_pair's_order": {"agree": 344, "disagree": 2, "too_close_to_tell": 5}, "mean_difference": -0.0778, "mean_absolute_difference_as_percent_of_the_mean_size": 2.8, "mean_absolute_difference_in_changes_between_members_as_percent_of_their_mean_size": 4.9}, "HSE06 against r²SCAN": {"on_each_member's_sign": {"agree": 27, "disagree": 0}, "on_each_pair's_order": {"agree": 348, "disagree": 0, "too_close_to_tell": 3}, "mean_difference": 10.8, "mean_absolute_difference_as_percent_of_the_mean_size": 4.9, "mean_absolute_difference_in_changes_between_members_as_percent_of_their_mean_size": 6.2}}}, {"quantity": "¹¹⁵In's isotropic coupling at the metal with the most spin at charge +1, in MHz", "methods_and_checks": ["Plane-wave PAW DFT in VASP 6.6.1, with the potentials In_d, Ga_d_GW, Zn, O and H, at 450 eV, in a periodic amorphous cell of about 72 metal atoms, made self-consistent at the one k-point (¼, ¼, ¼). Each run begins with a rough one in PBEsol, which in a charged cell gives a BRMIX warning, as it starts from neutral atoms. Every run is a single point at a structure that r²SCAN relaxed in our DFT code, in a cell that a learned potential had quenched. A defect's structure is a minimum from a search about one site. It needn't be the lowest there, nor its charge the stable one. The cell has one defect for about 100 O, and a uniform background cancels any charge. Its O are matched to the perfect film's by the least movement, which also names any vacant site, and a distance from the defect is from the nearest of that site and its H. r²SCAN and LAK are meta-GGAs, and HSE06 is a screened hybrid. A hyperfine coupling, as ESR or ENDOR sees it, is between the cell's one unpaired electron and a nucleus, with the atoms at rest, scalar relativity and no spin–orbit coupling. It has an isotropic (Fermi contact) part and a dipolar one, and its principal values include both. The core's polarisation is included for O, and left out for the metals. The nuclear g-factors are 5.586 for ¹H, −0.758 for ¹⁷O, 1.231 for ¹¹⁵In, 1.344 for ⁶⁹Ga and 0.350 for ⁶⁷Zn, from PySCF's table. An atom's spin is that within its own sphere, so the atoms' spins add up to less than one, and H's small sphere holds only about 37% of a neutral H atom's. The spread is the share of the atoms over which the spin lies, by the participation ratio of their spins' sizes. The pattern's standard deviation is that in field of all the ESR lines together, resolved splittings included, from the couplings of all the cell's In, Ga and H, taken as those isotopes, over all directions, at a g of 2 and in a much greater field. It isn't one line's width, and where one nucleus gives most of it, ESR may see separate lines. In, Ga and Zn count as bonded to O within 2.65, 2.35 and 2.5 Å, and to H within 2.45, 2.2 and 2.25, and H to O within 1.3. Such a form is almost never the stable one, and many sites have none. Of about 2,100, 99% lay over the mean of the two neighbouring charges in HSE06, and a neutral H atom by 1.7 to 3.2 eV. In eight small radicals in r²SCAN, each element's largest principal values were on average within 3% of those of PySCF with all electrons. In another, whose spin lies in a p orbital of O, r²SCAN's isotropic part there was 50% too large, and HSE06's 4%. At a Zn with spin in its d shell, the core's term that is left out can exceed the isotropic coupling. In six defects' cells in r²SCAN, four k-points moved the largest isotropic coupling by at most 3%, though in three the gap closed, so a larger cell, which wasn't tried, might not hold the electron so. LAK's and HSE06's values are at r²SCAN's structure, and would differ at their own. No second code has repeated a film. Against the largest principal values at ten nuclei, of interstitial Zn in ZnSe, H in CaF₂, muonium in MgO and the radicals ZnH, GaO and InO, HSE06's median miss was 5%, with eight within 30%, which passes our bars of 15% and three quarters. r²SCAN's was 5%, and LAK's 6%. But the only Ga and In among them, in GaO and InO, were 46 and 68% too small in HSE06, 30 and 44% in r²SCAN, and 10 and 12% in LAK. We found no measured coupling of a vacancy, or in a film."], "members": [{"member": "cell 1, site 124, In 29 (4 O)", "note": "Its form lies over another that a wider search found at its site.", "r²SCAN": 7301.0, "LAK": 7548.0, "HSE06": 7671.0}, {"member": "cell 1, site 124, from a later search, In 29 (4 O)", "r²SCAN": 7640.0, "LAK": 7858.0, "HSE06": 7983.0}, {"member": "cell 1, site 78, In 0 (5 O)", "r²SCAN": 3961.0, "LAK": 3890.0, "HSE06": 4150.0}, {"member": "cell 3, site 133, In 12 (5 O)", "r²SCAN": 3525.0, "LAK": 3440.0, "HSE06": 3736.0}, {"member": "cell 4, site 163, In 4 (4 O)", "r²SCAN": 1972.0, "LAK": 1949.0, "HSE06": 2042.0}, {"member": "cell 4, site 91, In 15 (4 O)", "note": "Its form lies over another that a wider search found at its site.", "r²SCAN": 2239.0, "LAK": 2234.0, "HSE06": 2349.0}, {"member": "cell 4, site 91, from a later search, In 15 (4 O)", "r²SCAN": 2102.0, "LAK": 2065.0, "HSE06": 2218.0}, {"member": "cell 5, site 125, In 5 (3 O)", "r²SCAN": 2316.0, "LAK": 2334.0, "HSE06": 2443.0}, {"member": "cell 6, site 79, In 15 (4 O)", "r²SCAN": 3126.0, "LAK": 3180.0, "HSE06": 3287.0}, {"member": "cell 7, site 87, In 10 (4 O)", "note": "Its form lies over another that a wider search found at its site.", "r²SCAN": 2019.0, "LAK": 1979.0, "HSE06": 2148.0}, {"member": "cell 7, site 87, from a later search, In 10 (4 O)", "r²SCAN": 2056.0, "LAK": 2010.0, "HSE06": 2184.0}, {"member": "cell 8, site 73, In 16 (4 O)", "note": "Its form is shallow in r²SCAN, and may ionise in a larger cell.", "r²SCAN": 4641.0, "LAK": 4753.0, "HSE06": 5054.0}], "agreement": {"margin": 10.0, "all methods": {"on_each_member's_sign": {"agree": 12, "disagree": 0}, "on_each_pair's_order": {"agree": 66, "disagree": 0}}, "LAK against r²SCAN": {"on_each_member's_sign": {"agree": 12, "disagree": 0}, "on_each_pair's_order": {"agree": 66, "disagree": 0}, "mean_difference": 28.5, "mean_absolute_difference_as_percent_of_the_mean_size": 2.2, "mean_absolute_difference_in_changes_between_members_as_percent_of_their_mean_size": 5.6}, "HSE06 against r²SCAN": {"on_each_member's_sign": {"agree": 12, "disagree": 0}, "on_each_pair's_order": {"agree": 66, "disagree": 0}, "mean_difference": 197.0, "mean_absolute_difference_as_percent_of_the_mean_size": 5.5, "mean_absolute_difference_in_changes_between_members_as_percent_of_their_mean_size": 5.9}}}, {"quantity": "⁶⁹Ga's isotropic coupling at the metal with the most spin at charge +1, in MHz", "methods_and_checks": ["Plane-wave PAW DFT in VASP 6.6.1, with the potentials In_d, Ga_d_GW, Zn, O and H, at 450 eV, in a periodic amorphous cell of about 72 metal atoms, made self-consistent at the one k-point (¼, ¼, ¼). Each run begins with a rough one in PBEsol, which in a charged cell gives a BRMIX warning, as it starts from neutral atoms. Every run is a single point at a structure that r²SCAN relaxed in our DFT code, in a cell that a learned potential had quenched. A defect's structure is a minimum from a search about one site. It needn't be the lowest there, nor its charge the stable one. The cell has one defect for about 100 O, and a uniform background cancels any charge. Its O are matched to the perfect film's by the least movement, which also names any vacant site, and a distance from the defect is from the nearest of that site and its H. r²SCAN and LAK are meta-GGAs, and HSE06 is a screened hybrid. A hyperfine coupling, as ESR or ENDOR sees it, is between the cell's one unpaired electron and a nucleus, with the atoms at rest, scalar relativity and no spin–orbit coupling. It has an isotropic (Fermi contact) part and a dipolar one, and its principal values include both. The core's polarisation is included for O, and left out for the metals. The nuclear g-factors are 5.586 for ¹H, −0.758 for ¹⁷O, 1.231 for ¹¹⁵In, 1.344 for ⁶⁹Ga and 0.350 for ⁶⁷Zn, from PySCF's table. An atom's spin is that within its own sphere, so the atoms' spins add up to less than one, and H's small sphere holds only about 37% of a neutral H atom's. The spread is the share of the atoms over which the spin lies, by the participation ratio of their spins' sizes. The pattern's standard deviation is that in field of all the ESR lines together, resolved splittings included, from the couplings of all the cell's In, Ga and H, taken as those isotopes, over all directions, at a g of 2 and in a much greater field. It isn't one line's width, and where one nucleus gives most of it, ESR may see separate lines. In, Ga and Zn count as bonded to O within 2.65, 2.35 and 2.5 Å, and to H within 2.45, 2.2 and 2.25, and H to O within 1.3. Such a form is almost never the stable one, and many sites have none. Of about 2,100, 99% lay over the mean of the two neighbouring charges in HSE06, and a neutral H atom by 1.7 to 3.2 eV. In eight small radicals in r²SCAN, each element's largest principal values were on average within 3% of those of PySCF with all electrons. In another, whose spin lies in a p orbital of O, r²SCAN's isotropic part there was 50% too large, and HSE06's 4%. At a Zn with spin in its d shell, the core's term that is left out can exceed the isotropic coupling. In six defects' cells in r²SCAN, four k-points moved the largest isotropic coupling by at most 3%, though in three the gap closed, so a larger cell, which wasn't tried, might not hold the electron so. LAK's and HSE06's values are at r²SCAN's structure, and would differ at their own. No second code has repeated a film. Against the largest principal values at ten nuclei, of interstitial Zn in ZnSe, H in CaF₂, muonium in MgO and the radicals ZnH, GaO and InO, HSE06's median miss was 5%, with eight within 30%, which passes our bars of 15% and three quarters. r²SCAN's was 5%, and LAK's 6%. But the only Ga and In among them, in GaO and InO, were 46 and 68% too small in HSE06, 30 and 44% in r²SCAN, and 10 and 12% in LAK. We found no measured coupling of a vacancy, or in a film."], "members": [{"member": "cell 1, site 163, Ga 53 (3 O)", "note": "Its form is shallow in r²SCAN, and may ionise in a larger cell.", "r²SCAN": 2186.0, "LAK": 2364.0, "HSE06": 2289.0}, {"member": "cell 2, site 133, Ga 50 (3 O)", "note": "Its form is shallow in r²SCAN, and may ionise in a larger cell.", "r²SCAN": 1320.0, "LAK": 1359.0, "HSE06": 1367.0}, {"member": "cell 2, site 170, Ga 70 (3 O)", "note": "Its form lies over another that a wider search found at its site.", "r²SCAN": 1174.0, "LAK": 1206.0, "HSE06": 1179.0}, {"member": "cell 2, site 170, from a later search, Ga 70 (3 O)", "r²SCAN": 1322.0, "LAK": 1362.0, "HSE06": 1328.0}, {"member": "cell 3, site 111, Ga 66 (3 O)", "note": "Its form lies over another that a wider search found at its site.", "r²SCAN": 1076.0, "LAK": 1078.0, "HSE06": 1075.0}, {"member": "cell 3, site 111, from a later search, Ga 54 (3 O)", "r²SCAN": 1392.0, "LAK": 1429.0, "HSE06": 1399.0}, {"member": "cell 4, site 108, Ga 53 (4 O)", "note": "Its form lies over another that a wider search found at its site.", "r²SCAN": 1327.0, "LAK": 1372.0, "HSE06": 1399.0}, {"member": "cell 4, site 108, from a later search, Ga 53 (4 O)", "r²SCAN": 1307.0, "LAK": 1350.0, "HSE06": 1375.0}, {"member": "cell 4, site 131, Ga 51 (3 O)", "r²SCAN": 728.0, "LAK": 723.0, "HSE06": 686.0}, {"member": "cell 5, site 99, Ga 43 (3 O)", "note": "Its form is shallow in r²SCAN, and may ionise in a larger cell. Its form lies over another that a wider search found at its site.", "r²SCAN": 3431.0, "LAK": 3628.0, "HSE06": 3635.0}, {"member": "cell 5, site 99, from a later search, Ga 43 (3 O)", "note": "Its form is shallow in r²SCAN, and may ionise in a larger cell.", "r²SCAN": 2970.0, "LAK": 3179.0, "HSE06": 3159.0}, {"member": "cell 6, site 109, Ga 48 (4 O)", "r²SCAN": 1425.0, "LAK": 1474.0, "HSE06": 1488.0}, {"member": "cell 7, site 116, Ga 68 (3 O)", "note": "Its form is shallow in r²SCAN, and may ionise in a larger cell. Its form lies over another that a wider search found at its site. Its form relaxes to another structure in HSE06.", "r²SCAN": 1650.0, "LAK": 1696.0, "HSE06": 1669.0}, {"member": "cell 7, site 116, from a later search, Ga 68 (3 O)", "note": "Its form is shallow in r²SCAN, and may ionise in a larger cell.", "r²SCAN": 1859.0, "LAK": 1939.0, "HSE06": 1917.0}, {"member": "cell 7, site 74, Ga 64 (3 O)", "r²SCAN": 2379.0, "LAK": 2450.0, "HSE06": 2398.0}], "agreement": {"margin": 10.0, "all methods": {"on_each_member's_sign": {"agree": 15, "disagree": 0}, "on_each_pair's_order": {"agree": 99, "disagree": 1, "too_close_to_tell": 5}}, "LAK against r²SCAN": {"on_each_member's_sign": {"agree": 15, "disagree": 0}, "on_each_pair's_order": {"agree": 101, "disagree": 0, "too_close_to_tell": 4}, "mean_difference": 70.9, "mean_absolute_difference_as_percent_of_the_mean_size": 4.2, "mean_absolute_difference_in_changes_between_members_as_percent_of_their_mean_size": 8.7}, "HSE06 against r²SCAN": {"on_each_member's_sign": {"agree": 15, "disagree": 0}, "on_each_pair's_order": {"agree": 99, "disagree": 1, "too_close_to_tell": 5}, "mean_difference": 54.5, "mean_absolute_difference_as_percent_of_the_mean_size": 3.5, "mean_absolute_difference_in_changes_between_members_as_percent_of_their_mean_size": 9.3}}}]}